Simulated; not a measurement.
{"formula": "Ag2TiSiO5", "space_group": "P4/nmm", "property": "elastic stiffness", "method": {"name": "r²SCAN, from the stresses under strains of about 1% with the atoms relaxed, at 0 K", "program": "dft", "known_error": "In our tests of r²SCAN on semiconductors and insulators without moments, the bulk modulus was typically 6% from the measured one (167 crystals), and the shear modulus 4%, mostly too high (57)."}, "notes": ["The constants are the independent ones, in Voigt's notation, with x along a and y in the plane of a and b.", "The first three moduli are a polycrystal's, as Hill's means of Reuss's and Voigt's bounds, and they give the sound speeds and the Debye temperature. The hydrostatic bulk modulus is a single crystal's, in the limit of zero pressure. The minimum conductivity is Cahill's estimate of what vibrations alone would carry in the same solid fully disordered, at high temperature, and isn't the crystal's.", "An elastically stable crystal can still have unstable vibrations.", "The remaining notes are on the crystal's structure and ground state.", "r²SCAN puts Cu's and Ag's filled d levels too high, so such a compound's gap is typically 0.8 to 1.5 eV too narrow, and can close."], "caution": "Some of these results are doubtful; see the notes after them.", "structure": {"origin_choice": 2, "cell": {"a": 6.473, "c": 5.462}, "sites": [["Ag", "4d", 0, 0, 0], ["Ti", "2c", 0.25, 0.25, 0.437], ["Si", "2b", 0.75, 0.25, 0.5], ["O", "2c", 0.25, 0.25, 0.7475], ["O", "8i", 0.25, 0.5427, 0.3303]], "relaxed_in": "r²SCAN", "starting_structure": "a calculated one from the Alexandria database"}, "values": {"bulk_modulus_GPa": 125, "shear_modulus_GPa": 24.2, "young_modulus_GPa": 68.2, "poisson_ratio": 0.41, "elastically_stable": true, "elastic_constants_GPa": {"C11": 199, "C12": 97.0, "C13": 92.5, "C33": 166, "C44": 8.2, "C66": 49.1}, "density_g_per_cm3": 5.39, "hydrostatic_bulk_modulus_GPa": 124, "bulk_modulus_bounds_GPa": [124, 126], "shear_modulus_bounds_GPa": [16.4, 32.0], "universal_anisotropy_index": 4.8, "bulk_over_shear_modulus": 5.16, "young_moduli_along_x_y_z_GPa": [134, 134, 109], "linear_compressibilities_along_x_y_z_per_TPa": [2.29, 2.29, 3.46], "longitudinal_sound_speed_km_per_s": 5.4, "transverse_sound_speed_km_per_s": 2.12, "mean_sound_speed_km_per_s": 2.4, "debye_temperature_K": 306, "minimum_lattice_thermal_conductivity_W_per_m_K": 0.98}, "ground_state": {"method": "r²SCAN", "program": "dft", "energy_above_hull_meV_per_atom": 37, "magnetic_order": "none"}, "notes_on_the_results": {"notes": ["The crystal is so anisotropic that its polycrystal's shear modulus, and what follows from that, is only a rough guide."]}, "run_times": {"this_property": ["r²SCAN relaxation in a fixed cell for the elastic constants, 5 runs (18 atoms, 96 k-points): from 9 s (3 steps) to 19 s (6 steps) on 16 vCPUs (AMD EPYC), summing to 76 s."]}}